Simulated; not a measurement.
{"formula": "VMnRhIr", "space_group": "Pmmm", "property": "magnetic moments under pressure", "method": {"name": "r²SCAN, from cells of slightly less and more volume with the shape and atoms relaxed, at 0 K", "program": "dft", "known_error": "In our tests of r²SCAN on three strongly magnetic metals, the net moment's fall with pressure was within 12% of the measured one in two of them, but three times too small in YFe₂, and in 29 crystals whose d ln m/d ln V was 1 or more, another meta-GGA found no magnetic order in half, and typically differed by a factor of two in the rest."}, "notes": ["r²SCAN can give V, Cr or Mn moments that are too large, or that the real metal lacks, and may then make it far too soft. In one test, on ten metals in which a third or more of the atoms were of those elements and had at least 1 μB, three bulk moduli were 24 to 43% below the measured ones, and the rest within 18%.", "The values leave out spin–orbit coupling.", "The remaining notes are on the crystal's structure and ground state.", "r²SCAN can give a metal moments that are too large, or that the real one lacks, and can choose the wrong order."], "structure": {"cell": {"a": 3.602, "b": 3.867, "c": 3.897}, "sites": [["V", "1a", 0, 0, 0], ["Mn", "1g", 0, 0.5, 0.5], ["Rh", "1d", 0.5, 0, 0.5], ["Ir", "1f", 0.5, 0.5, 0]], "relaxed_in": "r²SCAN", "starting_structure": "a calculated one from the Alexandria database"}, "values": {"log_moment_slope_with_log_volume": 1.65, "hydrostatic_bulk_modulus_GPa": 207}, "ground_state": {"method": "r²SCAN", "program": "dft", "energy_above_hull_meV_per_atom": 74, "magnetic_order": "ferrimagnetic"}, "notes_on_the_results": {"notes": ["With 2% less and more volume (steps of 0.02 in ln V), and the shape and atoms relaxed, in the same magnetic order, the pressure changes by +4.36 and −3.92 GPa, which is a bulk modulus of 207 GPa. Each 1% of volume changes a by 0.20%, b by 0.39% and c by 0.41%.", "The integral of the spin density's size, which is 1.30 μB per atom, changes by −3.33% when squeezed and by +3.25% when stretched, so d ln m/d ln V is 1.65. The net moment changes by −0.068 and +0.077 μB per formula unit."]}, "run_times": {"this_property": ["r²SCAN relaxation in a fixed cell, 6 runs (4 atoms, 3,744 k-points, spin-polarised, 1 step): 17 to 35 s each on 16 vCPUs, summing to 2.4 min."]}}